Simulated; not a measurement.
{"formula": "HgGaAlS4", "space_group": "I-4", "property": "electric field gradients and quadrupole couplings", "method": {"name": "r²SCAN", "program": "dft", "known_error": "These runs use's own PAW data, which differ from the ground state's."}, "notes": ["The gradients are for atoms at rest. Vzz is the tensor's principal value of largest size. A coupling is the size of eQVzz/h, for the isotope's tabulated quadrupole moment Q (Stone, IAEA, INDC(NDS)-0833, 2021).", "Spin–orbit coupling is left out, which can move the gradients at and beside Hg. In our tests it moved some heavy elements' by next to nothing, and Bi's in Bi₂Se₃ by over half.", "We haven't compared a gradient at Hg with measurement, so the known error doesn't cover it.", "The remaining notes are on the crystal's structure and ground state.", "The gap in r²SCAN is typically 20 to 30% too narrow, by our tests."], "structure": {"cell": {"a": 5.591, "c": 10.209}, "sites": [["Hg", "2a", 0, 0, 0], ["Ga", "2b", 0, 0, 0.5], ["Al", "2c", 0, 0.5, 0.25], ["S", "8g", 0.2237, 0.2333, 0.3629]], "relaxed_in": "r²SCAN", "starting_structure": "a calculated one from the Open Quantum Materials Database"}, "values": {"sites": {"Hg": {"Vzz_1e21_V_per_m2": 8.1, "asymmetry": 0.0, "Vzz_axis": "along c", "isotope": "201Hg", "quadrupole_coupling_size_MHz": 75.8, "highest_NQR_line_MHz": 37.9}, "Ga": {"Vzz_1e21_V_per_m2": -1.27, "asymmetry": 0.0, "isotope": "69Ga", "quadrupole_coupling_size_MHz": 5.24, "highest_NQR_line_MHz": 2.62}, "Al": {"Vzz_1e21_V_per_m2": 0.51, "asymmetry": 0.0, "isotope": "27Al", "quadrupole_coupling_size_MHz": 1.81, "highest_NQR_line_MHz": 0.542}, "S": {"Vzz_1e21_V_per_m2": -8.75, "asymmetry": 0.52, "isotope": "33S", "quadrupole_coupling_size_MHz": 14.7, "highest_NQR_line_MHz": 7.66}}}, "ground_state": {"method": "r²SCAN", "program": "dft", "energy_above_hull_meV_per_atom": 1, "magnetic_order": "none"}, "run_times": {"this_property": ["r²SCAN single point with electric field gradients (7 atoms, 245 k-points): 18 s on 4 vCPUs (Intel Xeon)."]}}